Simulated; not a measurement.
{"molecule": "Rh(NH2)(OAc)2", "what": "How bis(acetato)(amido)rhodium ionises, takes up an electron and breaks into ions, in the gas", "formula": "C4H8NO4Rh", "ligands": {"NH2": "amido", "OAc": "acetato"}, "about": "Each species is calculated as one molecule in vacuum, in its lowest form found. Molecules are chosen to fill series, and some have never been made.", "series": ["The ions of Rh(OAc)2X, in the gas", "The ions of Rh(NH2)X2, in the gas", "The ions of Rh(NH2)₃₋ₙ(OAc)ₙ, in the gas", "Ions by the loss of X from Rh(OAc)2X, in the gas", "Ions by the loss of NH2 from Rh(NH2)X2, in the gas", "Ions by the loss of OAc from Rh(OAc)2X, in the gas", "Ions by the loss of X from Rh(NH2)X2, in the gas"], "method": {"program": "PySCF 2.15.1, with density fitting. Our own code converges most of its orbitals, by direct minimisation, moves the atoms, and does some of its sums in a faster order.", "structures": "Relaxed in ωB97X-D3(BJ) and def2-TZVP (def2-SVP on C and H past 12 atoms), with core potentials beyond Kr, and with diffuse s and p functions for an anion. Differences of its forces gave the harmonic vibrations. Hirshfeld's charges and spins rest on spherical, spin-restricted Hartree–Fock atoms in their ground configurations, with fractional fillings.", "search": "A neutral's shapes, conformers and spins were searched with the learned potential OrbMol-v2, and then with DFT. Each ion was relaxed in its likely spins, first in def2-SVP, from the neutral's structure, from forms that the potential proposed and, with up to 8 atoms, from stretched and bent ones. It's the lowest form that any start reached, even if its bonds changed. Other isomers weren't searched for, and may lie lower.", "energies": "Differences of single points on those structures, with all electrons and scalar relativity (X2C), in x2c-TZVPPall with diffuse s, p and d functions (on H, x2c-TZVPall with a diffuse s). Each electronic state is the lowest found in ωB97X-D3(BJ), and the other methods start from it. Open shells are unrestricted, and so is a singlet where that was found to lower it. The main method is ωB97M-V, whose VV10 term is added after convergence, and B2GP-PLYP is a double hybrid. Each species has the spin that is lowest in ωB97M-V, unless all three other functionals put another lower. PBE0, and r²SCAN more so, tend to spread a hole or an extra electron too widely, which makes such ions too stable. An anion counts only if it holds its electron, in ωB97M-V and at its own structure, since the energy of one that doesn't depends on the basis.", "shared_terms": "Every method's value includes the same spin–orbit shift, from two-component X2C with Boettger's screening, in a split-valence basis, with 30% exact and 70% non-collinear Slater exchange, whose spin part is scaled where a transition metal's spin would otherwise change. In tests that scaling itself lowered a state by up to 0.14 eV (2% of an ionisation energy), and which states had it isn't recorded. The shift can also miss much of a degenerate level's lowering, which matters most in small radicals of heavy metals. Adiabatic values and thresholds are for 0 K, with the same unscaled zero-point energies. Vertical ones have none. An affinity is positive where the anion lies below the neutral.", "neutrals_whose_search_was_refined_in_PBE0-D3(BJ)_in_dft": ["Rh(NH2)(OAc)2", "Rh(OAc)2", "NH2", "OAc"]}, "checks_against_measurements": ["On 24 measured vertical ionisation energies of transition metals' compounds (d⁰ and d¹⁰ halides and oxides, metallocenes and two carbonyls), ωB97M-V is off by a mean of 0.22 eV (2.3%), which passes the limit of 5% that was set beforehand, as do its trends. It had no case like this one, so this counts as unchecked.", "On 23 measured adiabatic ionisation energies of transition metals' compounds (small oxides, carbonyls, Cp compounds and three monofluorides), ωB97M-V is off by a mean of 0.22 eV (2.9%), which passes the limit of 5% that was set beforehand, as do its trends. It had no case like this one, so this counts as unchecked.", "On 36 measured adiabatic electron affinities of transition metals' compounds (mostly oxides and carbonyls, with only two halides), ωB97M-V is off by a mean of 0.20 eV (9.8%), which passes the limit of 12% that was set beforehand, as do its trends. It had no case like this one, so this counts as unchecked.", "On 14 measured vertical detachment energies (two thirds of them of metal halides' closed-shell anions), ωB97M-V is off by a mean of 0.13 eV (2.7%), but that is too few to judge. It gave no value for 1 more. Its mean signed error is -2.0%, and its largest is 0.22 eV. Its differences between related molecules are 17% off, and 5 of the 5 that are clearly not zero have the right sign. The other methods' mean errors are PBE0-D3(BJ) 11.1% on 14, r²SCAN-D4 15.0% on 14, B2GP-PLYP-D3(BJ) 5.4% on 14, CCSD(T) 1.2% on 14.", "On 16 measured thresholds of dissociative ionisation (of halomethanes, three hydrides and three carbonyls), ωB97M-V is off by a mean of 0.25 eV (2.1%), which passes the limit of 3% that was set beforehand, as do its trends. It had no case like this one, so this counts as unchecked.", "Vertical affinities and the other thresholds have no check of their own."], "check_of_the_search": "120 of these molecules, of up to 25 atoms, were drawn at random and calculated again from other starts, with twice the search. Of 63 main-group ones, 59 kept their ionisation energies and adiabatic affinity within 0.05 eV (about 0.5% of an ionisation energy), and in 1 a value changed by over 0.2 eV or only one search found the ion. Of 57 with a transition metal, 54 kept their ionisation energies and adiabatic affinity within 0.05 eV (about 0.5% of an ionisation energy), and in none a value changed by over 0.2 eV or only one search found the ion.", "check_in_a_second_code": "Psi4 1.11 repeated ωB97M-V's single points for 56 small molecules drawn at random, from its own first guess and with no search for the electronic state. Of 99 adiabatic ionisation energies and affinities, 88 agree within 0.02 eV (about 0.2% of an ionisation energy, or 1% of an affinity), and 9 differ by over 0.1 eV. In 8 of those Psi4's total energies are the higher, as they would be if it stopped in a higher state. The median difference is 0.3 meV. ", "doubts": ["Some of these results are doubtful; see the notes after them."], "ionisation": {"vertical_ionisation_energy": {"eV": {"ωB97M-V": 8.58, "PBE0-D3(BJ)": 8.21, "r²SCAN-D4": 7.89, "B2GP-PLYP-D3(BJ)": 8.19}, "agreement": "They agree on its sign, and span 0.69 eV (8% of ωB97M-V's).", "of_which_eV": {"spin–orbit": -0.01}}, "adiabatic_ionisation_energy": {"eV": {"ωB97M-V": 7.92, "PBE0-D3(BJ)": 7.68, "r²SCAN-D4": 7.54, "B2GP-PLYP-D3(BJ)": 8.09}, "agreement": "They agree on its sign, and span 0.55 eV (7% of ωB97M-V's).", "of_which_eV": {"zero-point": -0.02, "spin–orbit": 0.01}}, "the_ion's_relaxation_from_the_neutral's_structure_in_ωB97M-V_eV": -0.65, "the_orbital_that_is_emptied_in_ωB97M-V": {"percent_on": {"Rh 4d": 74, "O 2p": 10, "N 2p": 7, "Rh 5s": 5}, "rms_radius_Å": 1.3, "without_that_electron_it_is_a": "doublet"}}, "attachment": {"vertical_electron_affinity": {"eV": {"ωB97M-V": 1.06, "PBE0-D3(BJ)": 0.95, "r²SCAN-D4": 0.77, "B2GP-PLYP-D3(BJ)": 0.9}, "agreement": "They agree on its sign, and span 0.29 eV (27% of ωB97M-V's).", "of_which_eV": {"spin–orbit": -0.01}}, "adiabatic_electron_affinity": {"the_ion_is": "rearranged", "eV": {"ωB97M-V": 2.26, "PBE0-D3(BJ)": 2.11, "r²SCAN-D4": 1.9, "B2GP-PLYP-D3(BJ)": 2.08}, "agreement": "They agree on its sign, and span 0.36 eV (16% of ωB97M-V's).", "of_which_eV": {"zero-point": 0.09, "spin–orbit": 0.0}}, "anion's_vertical_detachment_energy": {"the_ion_is": "rearranged", "eV": {"ωB97M-V": 3.37, "PBE0-D3(BJ)": 3.12, "r²SCAN-D4": 2.98, "B2GP-PLYP-D3(BJ)": 3.41}, "agreement": "They agree on its sign, and span 0.43 eV (13% of ωB97M-V's).", "of_which_eV": {"spin–orbit": -0.04}}, "the_ion's_relaxation_from_the_neutral's_structure_in_ωB97M-V_eV": -1.1, "the_extra_electron's_orbital_in_the_relaxed_anion_in_ωB97M-V": {"percent_on": {"Rh 4d": 80, "Rh 5s": 10, "O 2p": 5}, "rms_radius_Å": 1.3, "without_that_electron_it_is_a": "triplet"}, "notes": ["Rh(NH2)(OAc)2⁻ has 1 stretched or broken Rh–O bond (4.13 Å).", "A spectrum is unlikely to show the adiabatic value, since that form is so unlike the neutral, and a barrier may lie between them.", "In the search's def2-SVP, the lowest form with the neutral's bonds is a quartet 0.7 eV higher, which may not be a minimum."]}, "breaking": {"a_threshold_is": "The least energy that an electron has to bring, for two parts at rest in their lowest forms. An ion can appear later than that, since no barrier or rate of breaking is calculated, and attachment happens only at the molecule's resonances, which aren't calculated either. A negative threshold means that the step gives out energy. To break a bond into neutrals or an ion pair, an electron usually has to excite the molecule first, which can take several eV more than the energy given. Only the breaks that are listed were calculated, and another, such as one within a ligand or the loss of H2 or HX, may need less.", "breaks": [{"parts": [{"species": "Rh(OAc)2", "name": "bis(acetato)rhodium", "spins": {"Rh(OAc)2": "doublet", "Rh(OAc)2⁺": "singlet", "Rh(OAc)2⁻": "singlet"}, "in_ωB97M-V_eV": {"adiabatic ionisation energy": 8.67, "adiabatic electron affinity": 1.69}}, {"species": "NH2", "name": "amino radical", "spins": {"NH2": "doublet", "NH2⁺": "triplet", "NH2⁻": "singlet"}, "in_ωB97M-V_eV": {"adiabatic ionisation energy": 11.11, "adiabatic electron affinity": 0.67}}], "thresholds": [{"bond dissociation energy at 0 K": "Rh(NH2)(OAc)2 → Rh(OAc)2 + NH2", "eV": {"ωB97M-V": 1.73, "PBE0-D3(BJ)": 1.81, "r²SCAN-D4": 2.07, "B2GP-PLYP-D3(BJ)": 1.99}, "agreement": "They agree on its sign, and span 0.34 eV (20% of ωB97M-V's).", "of_which_eV": {"zero-point": -0.21, "spin–orbit": -0.06}}, {"dissociative ionisation": "e⁻ + Rh(NH2)(OAc)2 → Rh(OAc)2⁺ + NH2 + 2 e⁻", "eV": {"ωB97M-V": 10.4, "PBE0-D3(BJ)": 10.34, "r²SCAN-D4": 10.36, "B2GP-PLYP-D3(BJ)": 10.51}, "agreement": "They agree on its sign, and span 0.17 eV (2% of ωB97M-V's).", "of_which_eV": {"zero-point": -0.2, "spin–orbit": -0.01}, "dissociation_energy_of_Rh(NH2)(OAc)2⁺_into_these_in_ωB97M-V_eV": 2.48}, {"dissociative ionisation": "e⁻ + Rh(NH2)(OAc)2 → Rh(OAc)2 + NH2⁺ + 2 e⁻", "eV": {"ωB97M-V": 12.84, "PBE0-D3(BJ)": 12.91, "r²SCAN-D4": 13.16, "B2GP-PLYP-D3(BJ)": 13.07}, "agreement": "They agree on its sign, and span 0.32 eV (2% of ωB97M-V's).", "of_which_eV": {"zero-point": -0.27, "spin–orbit": -0.06}, "dissociation_energy_of_Rh(NH2)(OAc)2⁺_into_these_in_ωB97M-V_eV": 4.92}, {"dissociative attachment": "e⁻ + Rh(NH2)(OAc)2 → Rh(OAc)2⁻ + NH2", "eV": {"ωB97M-V": 0.04, "PBE0-D3(BJ)": 0.31, "r²SCAN-D4": 0.58, "B2GP-PLYP-D3(BJ)": 0.25}, "agreement": "They leave its sign open, as one is within 0.05 eV of zero, and span 0.54 eV.", "of_which_eV": {"zero-point": -0.26, "spin–orbit": 0.0}, "dissociation_energy_of_Rh(NH2)(OAc)2⁻_into_these_in_ωB97M-V_eV": 2.29}, {"dissociative attachment": "e⁻ + Rh(NH2)(OAc)2 → Rh(OAc)2 + NH2⁻", "eV": {"ωB97M-V": 1.06, "PBE0-D3(BJ)": 1.27, "r²SCAN-D4": 1.54, "B2GP-PLYP-D3(BJ)": 1.34}, "agreement": "They agree on its sign, and span 0.48 eV (45% of ωB97M-V's).", "of_which_eV": {"zero-point": -0.22, "spin–orbit": -0.06}, "dissociation_energy_of_Rh(NH2)(OAc)2⁻_into_these_in_ωB97M-V_eV": 3.31}, {"ion pair": "e⁻ + Rh(NH2)(OAc)2 → Rh(OAc)2⁺ + NH2⁻ + e⁻", "eV": {"ωB97M-V": 9.73, "PBE0-D3(BJ)": 9.8, "r²SCAN-D4": 9.83, "B2GP-PLYP-D3(BJ)": 9.86}, "agreement": "They agree on its sign, and span 0.13 eV (1% of ωB97M-V's).", "of_which_eV": {"zero-point": -0.22, "spin–orbit": -0.01}}]}, {"parts": [{"species": "Rh(NH2)(OAc)", "name": "(acetato)(amido)rhodium", "spins": {"Rh(NH2)(OAc)": "doublet", "Rh(NH2)(OAc)⁺": "triplet", "Rh(NH2)(OAc)⁻": "triplet"}, "in_ωB97M-V_eV": {"adiabatic ionisation energy": 8.02, "adiabatic electron affinity, to Rh(NH2)(OAc)⁻ (rearranged)": 1.64}, "notes": ["Rh(NH2)(OAc)⁻ has 1 stretched or broken Rh–O bond (2.94 Å).", "In the search's def2-SVP, the lowest form with the neutral's bonds is a singlet 0.3 eV higher, which may not be a minimum."]}, {"species": "OAc", "name": "the neutral radical of the acetato ligand", "spins": {"OAc": "doublet", "OAc⁺": "singlet", "OAc⁻": "singlet"}, "in_ωB97M-V_eV": {"adiabatic ionisation energy, to OAc⁺ (rearranged)": 7.61, "adiabatic electron affinity": 3.23}, "notes": ["OAc⁺ has 1 stretched or broken C–C bond (2.47 Å) and 1 new C–O contact at a bonding distance (1.56 Å).", "In the search's def2-SVP, the lowest form with the neutral's bonds is a triplet 3.3 eV higher, which may not be a minimum."]}], "thresholds": [{"bond dissociation energy at 0 K": "Rh(NH2)(OAc)2 → Rh(NH2)(OAc) + OAc", "eV": {"ωB97M-V": 3.14, "PBE0-D3(BJ)": 3.03, "r²SCAN-D4": 3.26, "B2GP-PLYP-D3(BJ)": 3.29}, "agreement": "They agree on its sign, and span 0.26 eV (8% of ωB97M-V's).", "of_which_eV": {"zero-point": -0.17, "spin–orbit": -0.02}}, {"dissociative ionisation": "e⁻ + Rh(NH2)(OAc)2 → Rh(NH2)(OAc)⁺ + OAc + 2 e⁻", "eV": {"ωB97M-V": 11.16, "PBE0-D3(BJ)": 10.85, "r²SCAN-D4": 10.94, "B2GP-PLYP-D3(BJ)": 11.34}, "agreement": "They agree on its sign, and span 0.49 eV (4% of ωB97M-V's).", "of_which_eV": {"zero-point": -0.2, "spin–orbit": -0.03}, "dissociation_energy_of_Rh(NH2)(OAc)2⁺_into_these_in_ωB97M-V_eV": 3.24}, {"dissociative ionisation": "e⁻ + Rh(NH2)(OAc)2 → Rh(NH2)(OAc) + OAc⁺ (rearranged) + 2 e⁻", "eV": {"ωB97M-V": 10.75, "PBE0-D3(BJ)": 10.9, "r²SCAN-D4": 11.27, "B2GP-PLYP-D3(BJ)": 10.91}, "agreement": "They agree on its sign, and span 0.52 eV (5% of ωB97M-V's).", "of_which_eV": {"zero-point": -0.07, "spin–orbit": -0.02}, "dissociation_energy_of_Rh(NH2)(OAc)2⁺_into_these_in_ωB97M-V_eV": 2.83}, {"dissociative attachment": "e⁻ + Rh(NH2)(OAc)2 → Rh(NH2)(OAc)⁻ (rearranged) + OAc", "eV": {"ωB97M-V": 1.5, "PBE0-D3(BJ)": 1.44, "r²SCAN-D4": 1.7, "B2GP-PLYP-D3(BJ)": 1.56}, "agreement": "They agree on its sign, and span 0.26 eV (17% of ωB97M-V's).", "of_which_eV": {"zero-point": -0.26, "spin–orbit": -0.02}, "dissociation_energy_of_Rh(NH2)(OAc)2⁻_into_these_in_ωB97M-V_eV": 3.76}, {"dissociative attachment": "e⁻ + Rh(NH2)(OAc)2 → Rh(NH2)(OAc) + OAc⁻", "eV": {"ωB97M-V": -0.09, "PBE0-D3(BJ)": 0.01, "r²SCAN-D4": 0.39, "B2GP-PLYP-D3(BJ)": 0.13}, "agreement": "They disagree on its sign, and span 0.48 eV (533% of ωB97M-V's).", "of_which_eV": {"zero-point": -0.13, "spin–orbit": -0.02}, "dissociation_energy_of_Rh(NH2)(OAc)2⁻_into_these_in_ωB97M-V_eV": 2.17}, {"ion pair": "e⁻ + Rh(NH2)(OAc)2 → Rh(NH2)(OAc)⁺ + OAc⁻ + e⁻", "eV": {"ωB97M-V": 7.93, "PBE0-D3(BJ)": 7.83, "r²SCAN-D4": 8.07, "B2GP-PLYP-D3(BJ)": 8.18}, "agreement": "They agree on its sign, and span 0.35 eV (4% of ωB97M-V's).", "of_which_eV": {"zero-point": -0.16, "spin–orbit": -0.03}}]}], "notes": ["In ωB97M-V the lowest dissociative ionisation here is e⁻ + Rh(NH2)(OAc)2 → Rh(OAc)2⁺ + NH2 + 2 e⁻, at 10.40 eV. It's the lowest in the other methods too.", "In ωB97M-V the lowest dissociative attachment here is e⁻ + Rh(NH2)(OAc)2 → Rh(NH2)(OAc) + OAc⁻, at -0.09 eV. It's the lowest in the other methods too."]}, "structures": [{"species": "Rh(NH2)(OAc)2", "spin": "singlet", "spins_relaxed": ["singlet", "triplet"], "electronic_energies_of_other_low_spins_over_this_one_eV": {"triplet": {"ωB97M-V": 0.33, "PBE0-D3(BJ)": 0.25, "r²SCAN-D4": 0.29, "B2GP-PLYP-D3(BJ)": 0.43}}, "in_ωB97X-D3(BJ)": {"parts": [{"part": "Rh", "count": 1, "Hirshfeld_charge_e": 0.51}, {"part": "NH2", "count": 1, "distances_Å": {"Rh–N": 1.827}, "Hirshfeld_charge_e": -0.04}, {"part": "OAc", "count": 2, "distances_Å": {"Rh–O": [2.068, 2.088]}, "Hirshfeld_charge_e": -0.24}], "angles_degrees": {"N–Rh–O": [95, 140], "O–Rh–O": [63, 80, 109, 170]}, "zero_point_energy_eV": 3.571, "atoms_Å": "Rh 0.000 0.000 0.000; N 0.349 -1.769 -0.300; H -0.171 -2.339 -0.958; H 1.088 -2.283 0.166; O 0.897 0.056 1.862; C 0.032 0.900 2.268; C 0.076 1.449 3.661; O -0.868 1.240 1.438; H -0.125 0.633 4.373; H -0.672 2.241 3.786; H 1.084 1.835 3.869; O 0.273 1.847 -0.923; C -0.496 1.485 -1.869; C -0.862 2.416 -2.984; O -0.966 0.303 -1.805; H -1.779 2.954 -2.697; H -1.064 1.849 -3.902; H -0.062 3.150 -3.143"}}, {"species": "Rh(NH2)(OAc)2⁺", "spin": "doublet", "⟨S²⟩_in_ωB97M-V": 0.76, "spins_relaxed": ["doublet", "quartet"], "starts_relaxed": {"by the learned potential": 38, "by DFT": 4}, "in_ωB97X-D3(BJ)": {"parts": [{"part": "Rh", "count": 1, "Hirshfeld_charge_e": 0.77, "Hirshfeld_spin": 0.33}, {"part": "NH2", "count": 1, "distances_Å": {"Rh–N": 1.824}, "Hirshfeld_charge_e": 0.28, "Hirshfeld_spin": 0.65}, {"part": "OAc", "count": 2, "distances_Å": {"Rh–O": [2.012, 2.026]}, "Hirshfeld_charge_e": -0.02, "Hirshfeld_spin": 0.01}], "angles_degrees": {"N–Rh–O": [91, 95], "O–Rh–O": [64, 116, 169, 178]}, "zero_point_energy_eV": 3.547, "atoms_Å": "Rh 0.000 0.000 0.000; N -0.970 0.908 -1.251; H -0.537 1.623 -1.832; H -1.960 0.715 -1.388; O 1.647 1.104 -0.418; C 1.409 1.874 0.579; C 2.323 2.956 1.016; O 0.312 1.593 1.189; H 2.977 2.550 1.806; H 1.746 3.788 1.442; H 2.949 3.286 0.177; O -0.114 -1.780 -0.933; C -1.182 -2.086 -0.287; C -1.839 -3.411 -0.389; O -1.602 -1.144 0.476; H -1.707 -3.821 -1.399; H -2.900 -3.332 -0.120; H -1.345 -4.090 0.325"}}, {"species": "Rh(NH2)(OAc)2⁻", "spin": "doublet", "⟨S²⟩_in_ωB97M-V": 0.76, "spins_relaxed": ["doublet", "quartet"], "starts_relaxed": {"by the learned potential": 60, "by DFT": 6}, "in_ωB97X-D3(BJ)": {"parts": [{"part": "Rh", "count": 1, "Hirshfeld_charge_e": 0.32, "Hirshfeld_spin": 0.77}, {"part": "NH2", "count": 1, "distances_Å": {"Rh–N": 1.883}, "Hirshfeld_charge_e": -0.23, "Hirshfeld_spin": 0.21}, {"part": "OAc", "count": 1, "distances_Å": {"Rh–O": [2.147, 2.192]}, "Hirshfeld_charge_e": -0.47, "Hirshfeld_spin": 0.02}, {"part": "OAc", "count": 1, "distances_Å": {"Rh–O": [2.035, 4.135]}, "Hirshfeld_charge_e": -0.63, "Hirshfeld_spin": 0.0}], "angles_degrees": {"N–Rh–O": [86, 94, 105, 165], "O–Rh–O": [15, 61, 100, 109, 160, 169]}, "zero_point_energy_eV": 3.485, "atoms_Å": "Rh 0.000 0.000 0.000; N 0.532 0.214 -1.793; H 0.015 0.848 -2.390; H 1.482 0.064 -2.105; O 1.599 -1.108 0.909; C 0.976 -1.121 2.011; C 1.587 -1.791 3.223; O -0.160 -0.563 2.112; H 0.858 -2.485 3.667; H 1.819 -1.023 3.977; H 2.505 -2.328 2.950; O -3.812 1.450 -0.682; C -2.842 0.754 -0.367; C -3.072 -0.641 0.222; O -1.613 1.131 -0.508; H -4.149 -0.826 0.344; H -2.560 -0.737 1.192; H -2.636 -1.398 -0.448"}}], "notes_on_the_results": {"doubts": ["ωB97M-V lies 0.37 eV outside the other functionals' range for the vertical ionisation energy, so the main value is unsure. In smaller compounds of transition metals where it did so, CCSD(T) usually lay towards the others.", "The methods disagree on the spin of Rh(OAc)2⁺: the triplet is lower in PBE0-D3(BJ) and r²SCAN-D4, by up to 0.13 eV. The relaxed Rh(OAc)2⁺ is taken as the singlet in every method."]}, "run_times": ["ωB97X-D3(BJ) relaxations of a neutral species, with its vibrations, and its single points in four functionals and with spin–orbit coupling, and its ions at that structure, its Hartree–Fock orbitals and its dipole in small fields, in PySCF, 3 runs (11 to 18 atoms): 1,962 to 2,041 s each on 8 vCPUs (AMD EPYC, Intel Xeon).", "search over the ions' shapes, conformers and spins, with the learned potential OrbMol-v2, 5 runs (3 to 18 atoms): 16 to 225 s each on 4 vCPUs (AMD EPYC).", "ωB97X-D3(BJ) relaxations of a cation, with its vibrations, and its single points in four functionals and with spin–orbit coupling, in PySCF, 3 runs (11 to 18 atoms): 1,017 to 2,813 s each on 8 vCPUs (AMD EPYC).", "ωB97X-D3(BJ) relaxations of an anion, with its vibrations, and its single points in four functionals and with spin–orbit coupling, in PySCF, 3 runs (11 to 18 atoms): 1,594 to 5,564 s each on 8 vCPUs (AMD EPYC).", "ωB97X-D3(BJ) relaxations of a neutral species, with its vibrations, and its single points in four functionals and with spin–orbit coupling, and its ions at that structure, its Hartree–Fock orbitals and its dipole in small fields, in PySCF, 2 runs (3 to 7 atoms): 36 to 346 s each on 4 vCPUs (AMD EPYC).", "ωB97X-D3(BJ) relaxations of a cation, with its vibrations, and its single points in four functionals and with spin–orbit coupling, in PySCF, 2 runs (3 to 7 atoms): 22 to 206 s each on 4 vCPUs (AMD EPYC).", "ωB97X-D3(BJ) relaxations of an anion, with its vibrations, and its single points in four functionals and with spin–orbit coupling, in PySCF, 2 runs (3 to 7 atoms): 26 to 265 s each on 4 vCPUs (AMD EPYC).", "search over shapes, conformers and spins, with the learned potential OrbMol-v2 (11 atoms): 60 s on 4 vCPUs (AMD EPYC)."]}